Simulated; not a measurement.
{"formula": "CsMn4S8", "space_group": "R-3m", "property": "magnetic ground state among collinear orders", "method": {"name": "r²SCAN+rVV10", "program": "dft", "known_error": "On metals of V to Ni other than oxides and halides in our tests, it told rightly whether a magnet has a net moment or is an antiferromagnet in 82 of 96, made strong magnets' net moments 14% too large on average, and gave moments to 13 of 22 that have no magnetic order. Its competing phases and elements may have used any of our builds. Put on one zero, their energies agreed within 0.13 meV per atom in nine of ten, but about one magnetic run in fifty ended in another state."}, "notes": ["The moments are spins alone, and a site's is that within a sphere whose radius is about 0.4 of its atom's shortest bond.", "A label such as Mn1 counts that element's sites, in the structure's order.", "Moments that are too large can reverse the polarisation's sign, as they do in iron.", "In our tests, without rVV10, r²SCAN made most magnetic metals' net moments too large, a few by over half. A weak moment can be several times too large, and even a large one may not be real.", "Without a U, r²SCAN+rVV10 can turn an insulating sulfide or selenide with moments into a metal, as r²SCAN did GaV₄S₈ in our tests, though most such metals had no gap in HSE06 either."], "caution": "Some of these results are doubtful; see the notes after them.", "values": {"magnetic_order": "ferrimagnetic", "kind_of_order_is_decided_in_this_method": false, "net_moment_μB_per_formula_unit": 5.21, "magnetisation_T": 0.18, "site_moments_μB": {"Mn1": -3.4, "Mn2": 2.9, "S1": -0.08, "S2": -0.03}, "spin_polarisation_at_fermi_level_percent": -41, "list_of_orders": [{"order": "spins opposed in all of the Mn1–Mn2 pairs at 3.39 Å and none at 8.71 Å", "energy_meV_per_magnetic_atom": -5.9}, {"order": "the ground state's order (spins opposed in all of the Mn1–Mn2 pairs at 3.39 Å and all at 8.71 Å)", "energy_meV_per_magnetic_atom": -3.4}, {"order": "spins opposed in 2/3 of the Mn1–Mn2 pairs at 3.39 Å and 2/3 at 8.71 Å", "energy_meV_per_magnetic_atom": -1.3}, {"order": "parallel spins", "energy_meV_per_magnetic_atom": 0}]}, "structure": {"cell": {"a": 6.755, "c": 25.547}, "sites": [["Cs", "3a", 0, 0, 0], ["Mn", "3b", 0, 0, 0.5], ["Mn", "9d", 0.5, 0, 0.5], ["S", "6c", 0, 0, 0.218], ["S", "18h", 0.1694, 0.8306, 0.5514]], "relaxed_in": "r²SCAN+rVV10", "starting_structure": "a calculated one from the Alexandria database"}, "ground_state": {"method": "r²SCAN+rVV10", "program": "dft", "energy_above_hull_meV_per_atom": 0}, "notes_on_the_results": {"notes": ["By their coarse meshes of k-points, the list's energies can be several meV off.", "The polarisation is averaged over about 0.1 eV, and is negative since it favours the minority spin.", "The magnetic order is undecided, since the lowest states are too close to rank with confidence. One of them has opposed spins and no net moment, and the values are for another. Spins are opposed in all of the Mn1–Mn2 pairs at 3.38 Å and in none of the Mn2–Mn2 pairs at 3.38 Å.", "This is the lowest state found from eight collinear starts. The list's distances and energies, per Mn, are from rougher runs with fewer k-points, on the structure relaxed from parallel spins. With the two compared states relaxed and with the full k-points, this state lies 13.3 meV per Mn below parallel spins. The order that is lowest in the list ends 0.3 meV per Mn above this one. The list leaves out further states, from +1.0 up.", "It isn't a half-metal: the majority spin has a gap of 0.45 eV, but the Fermi level lies 0.14 eV above it."]}}